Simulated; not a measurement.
{"formula": "CaPt3P", "space_group": "P4/nmm", "property": "orbital make-up of the electronic states", "method": {"name": "r²SCAN, with Löwdin's projections of the states", "program": "our DFT code", "known_error": "In our tests on 61 crystals, our DFT code and VASP agreed within 0.05 eV on a centre and 1 point on a share nine times in ten, but another choice of orbitals often changes a share by 10 to 60% of itself, and typically moves a centre by 0.1 eV, or by 0.3 for an early metal's d and 0.7 for a metal's p."}, "notes": ["Our DFT code projects the states on free atoms' orbitals, made orthogonal by Löwdin's method, and our own script averages over energy, so counts and shares are approximate.", "A shell's centre is the mean energy of the middle 80% of its filled states, over all its element's atoms, and its marks are the means around their 10% and 90% points. Its count includes its share of the bonds, so a formally empty shell has one too.", "Energies are from the Fermi level, and states are counted down to −12 eV, or −17 for P 3p. A shell may have gaps between its marks, so its centre is a mean and needn't be a level. Weight in a distant band can pull a mark far out, and the centre too.", "Densities of states are of both spins, and are converged to about 5%, except beside narrow peaks and in dips. Those at the Fermi level are averaged over about 0.1 eV, so beside a steep edge they take in its tail.", "The rest of the states lies in shells that aren't named, such as most elements' outer s, or in no orbital, as between the atoms. Most metals' empty p shells aren't projected on, so their neighbours' counts and shares take in part of that weight.", "The empty d shell of Ca is projected on for the shares, and not for the counts.", "The d shell of Ca is wide enough to take in part of the neighbours' states, so its weight at the Fermi level can be too high.", "These states are calculated without spin–orbit coupling, which would split Pt 5d."], "values": {"filled_shells": {"Pt 5d": {"electrons_per_atom": 9.0, "centre_eV": -3.58, "lower_mark_eV": -5.9, "upper_mark_eV": -1.6}, "P 3p": {"electrons_per_atom": 3.7, "centre_eV": -5.5, "lower_mark_eV": -7.8, "upper_mark_eV": -1.4}}, "states_at_the_fermi_level_per_eV_per_atom": 0.46, "mean_states_per_eV_per_atom_in_ranges_from_the_fermi_level": {"−1.5 to 0 eV": 0.45, "−0.3 to 0 eV": 0.46, "0 to 0.3 eV": 0.4, "0 to 1.5 eV": 0.38}, "shares_at_the_fermi_level_percent": {"Pt 5d": 58, "P 3p": 24, "Ca 3d": 5, "the rest": 14}, "states_at_the_fermi_level_per_eV_per_atom_of_its_element": {"Ca 3d": 0.1, "Pt 5d": 0.44, "P 3p": 0.54}}, "structure": {"origin_choice": 2, "cell": {"a": 5.692, "c": 5.431}, "sites": [["Ca", "2a", 0.75, 0.25, 0], ["Pt", "2c", 0.25, 0.25, 0.1369], ["Pt", "4e", 0, 0, 0.5], ["P", "2c", 0.25, 0.25, 0.7318]], "relaxed_in": "r²SCAN", "starting_structure": "a calculated one from the Materials Cloud three-dimensional crystals database, as copied in the data set Massive Atomic Diversity"}, "ground_state": {"method": "r²SCAN", "program": "our DFT code", "energy_above_hull_meV_per_atom": 0, "magnetic_order": "none"}, "notes_on_the_results": {"notes": ["Within 1.5 eV of the Fermi level the density of states, per eV and atom and averaged over about 0.1 eV, is highest (0.99) at −1.45 eV. Within 1.5 eV of the Fermi level it is lowest (0.14) at −0.60 eV.", "The remaining notes are on the crystal's structure and ground state.", "An estimate puts this formula's other structure higher. It rests on a stored DFT result in VASP's r²SCAN, shifted by a fit to the scale of our DFT code's r²SCAN. Only the shift depends on a structure that a learned potential relaxed."]}, "run_times": {"this_property": ["Our DFT code, r²SCAN single point with density of states, 2 runs (10 atoms, 252 k-points, 12×12×12 k-mesh for the density of states): 10 to 11 s each on 16 vCPUs (AMD EPYC).", "Of these, the runs added for the analysis of the shells used 2.7 vCPU-minutes.", "Of these, the runs added for the analysis of the Fermi level used 2.9 vCPU-minutes."]}}